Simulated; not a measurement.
{"formula": "CuGaCl4", "space_group": "P-42c", "property": "piezoelectric response", "method": {"name": "r²SCAN, from the Berry phases and stresses of strained cells, the Born charges and the vibrations at Γ, at 0 K", "program": "dft", "known_error": "In our tests of r²SCAN on three crystals like wurtzite, d₃₃ was 2 to 20% from the measured one, and a soft crystal's coefficients, or those whose electrons' and atoms' parts largely cancel, can be much further off."}, "notes": ["The coefficients are the independent ones of one domain, in Voigt's notation, with x along a and y in the plane of a and b. e is for a held strain, and d for a free crystal. Both change sign in the inverted crystal.", "The remaining notes are on the crystal's structure and ground state.", "r²SCAN puts Cu's and Ag's filled d levels too high, so such a compound's gap is typically 1 to 2 eV too narrow, and can close."], "caution": "Some of these results are doubtful; see the notes after them.", "structure": {"cell": {"a": 5.43, "c": 10.141}, "sites": [["Cu", "2e", 0, 0, 0], ["Ga", "2b", 0.5, 0, 0.25], ["Cl", "8n", 0.2358, 0.2665, 0.6261]], "relaxed_in": "r²SCAN", "starting_structure": "a measured one from the Crystallography Open Database"}, "values": {"largest_longitudinal_e_C_per_m2": 0.1, "largest_longitudinal_d_pC_per_N": 5.4, "largest_shear_d_pC_per_N": 14.7, "size_of_hydrostatic_d_pC_per_N": 0.0, "largest_longitudinal_g_mV_m_per_N": 121, "largest_thickness_coupling_k2_percent": 0.8, "largest_shear_thickness_coupling_k2_percent": 1.8, "largest_clamped_film_e31f_C_per_m2": 0.09, "largest_harvesting_figure_GPa": 0.17, "e_C_per_m2": {"e14": 0.08, "e36": 0.09}, "d_pC_per_N": {"d14": 6.7, "d36": 14.7}, "elastic_constants_GPa": {"C11": 19.3, "C12": 6.6, "C13": 14.5, "C33": 29.2, "C44": 12.3, "C66": 5.9}}, "ground_state": {"method": "r²SCAN", "program": "dft", "energy_above_hull_meV_per_atom": 0, "magnetic_order": "none"}, "notes_on_the_results": {"notes": ["The longitudinal e is largest in size along (x, y, z) = (0.58, 0.58, 0.58), at +0.10 C/m². Of that, −0.27 comes from the electrons with the atoms held, and +0.37 from the atoms' shifts.", "A plate's most nearly longitudinal thickness vibration has a coupling k² of up to 0.8%, with the plate's normal along (x, y, z) = (0.64, 0.64, 0.41). Along it, the static permittivity with the cell held is 4.7, and the stiffness against stretching is 25 GPa. A shear thickness vibration's k² is up to 1.8%, with the normal along (x, y, z) = (0.79, 0.00, 0.61). Its motion is along (x, y, z) = (0.00, 1.00, 0.00), with an e of 0.08 C/m² in size and a stiffness at zero field of 8.3 GPa. The static permittivity along that normal is 5.1.", "In a film that its substrate holds in the plane, the transverse coefficient e₃₁,f, which is the charge on its faces for a stretch in the plane, is up to 0.09 C/m² in size, with the film's normal along c. With that normal, e₃₁,f is −0.09 C/m² for a stretch along (x, y, z) = (0.71, −0.71, 0.00), against +0.09 for one across that. Of the −0.09, +0.27 comes from the electrons with the atoms held, and −0.36 from the atoms' shifts, which follow the vibration at 351 cm⁻¹ (65% Cl and 35% Ga, by kinetic energy). The harvesting figure e₃₁,f²/ε is up to 0.17 GPa, with the normal along a, where e₃₁,f is 0.08 C/m² in size and the film's relative permittivity is 4.5.", "In size, the largest longitudinal d is 5.4 pC/N, along (x, y, z) = (0.58, 0.58, 0.58). The largest voltage coefficient g of a plate with electrodes on its faces, which is d over the free crystal's permittivity, both along its normal, is 121 mV m/N, along (x, y, z) = (0.60, 0.60, 0.54). The largest shear coefficient of any cut is 14.7 pC/N in size, with the field along c, and the shear in the plane normal to the field. The crystal isn't polar, so an equal pressure on all sides gives no polarisation.", "The electrons' and the atoms' parts largely cancel, so e and the figures that follow from it are rough."]}, "run_times": {"this_property": ["r²SCAN DFPT Γ-point phonons, permittivity and Born charges with their ground state (12 atoms, 75 k-points, further k-points of its own for the field's response): 62 s on 16 vCPUs (Intel Xeon).", "r²SCAN single point with Berry-phase polarisation, 5 runs (12 atoms, 75 k-points): 18 to 35 s each on 4 vCPUs (Intel Xeon), summing to 2.1 min.", "Together these used 25 vCPU-minutes."]}}